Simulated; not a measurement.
{"formula": "C17H17BrClNO3", "space_group": "P-1", "property": "electric field gradients and quadrupole couplings", "method": {"name": "r²SCAN+rVV10", "program": "dft", "known_error": "In our tests on 74 crystals, 83 quadrupole couplings of various elements lay typically 10% from the measured ones, and within 25% four times in five, though small ones can be far off."}, "notes": ["The gradients are for atoms at rest. Vzz is the tensor's principal value of largest size. A coupling is the size of eQVzz/h, for the isotope's tabulated quadrupole moment Q (Stone, IAEA, INDC(NDS)-0833, 2021). A site's number counts its element's sites in the structure's order.", "Our tests had no ²H, and no ¹⁴N in a molecule. Where water or a CH₃, NH₃ or NH₄ group turns, a measured coupling is an average, and can be far smaller.", "The remaining notes are on the crystal's structure and ground state.", "In a crystal of molecules, the gap in r²SCAN+rVV10 was typically 35 to 45% narrower than by G₀W₀ in our tests."], "caution": "Some of these results are doubtful; see the notes after them.", "values": {"sites": {"C1": {"Vzz_1e21_V_per_m2": 0.88, "asymmetry": 0.11}, "C2": {"Vzz_1e21_V_per_m2": 2.56, "asymmetry": 0.16}, "C3": {"Vzz_1e21_V_per_m2": 5.37, "asymmetry": 0.13}, "C4": {"Vzz_1e21_V_per_m2": 3.56, "asymmetry": 0.82}, "C5": {"Vzz_1e21_V_per_m2": 1.83, "asymmetry": 0.12}, "C6": {"Vzz_1e21_V_per_m2": 2.66, "asymmetry": 0.22}, "C7": {"Vzz_1e21_V_per_m2": -2.75, "asymmetry": 0.68}, "C8": {"Vzz_1e21_V_per_m2": 3.65, "asymmetry": 0.91}, "C9": {"Vzz_1e21_V_per_m2": 2.6, "asymmetry": 0.22}, "C10": {"Vzz_1e21_V_per_m2": 2.14, "asymmetry": 0.19}, "C11": {"Vzz_1e21_V_per_m2": 2.01, "asymmetry": 0.5}, "C12": {"Vzz_1e21_V_per_m2": 2.78, "asymmetry": 0.13}, "C13": {"Vzz_1e21_V_per_m2": 2.98, "asymmetry": 0.04}, "C14": {"Vzz_1e21_V_per_m2": -3.47, "asymmetry": 0.57}, "C15": {"Vzz_1e21_V_per_m2": 2.93, "asymmetry": 0.4}, "C16": {"Vzz_1e21_V_per_m2": 2.57, "asymmetry": 0.21}, "C17": {"Vzz_1e21_V_per_m2": 2.54, "asymmetry": 0.38}, "H1": {"Vzz_1e21_V_per_m2": 2.79, "asymmetry": 0.07, "isotope": "2H", "quadrupole_coupling_size_MHz": 0.193, "highest_NQR_line_MHz": 0.148}, "H2": {"Vzz_1e21_V_per_m2": 2.86, "asymmetry": 0.07, "isotope": "2H", "quadrupole_coupling_size_MHz": 0.198, "highest_NQR_line_MHz": 0.152}, "H3": {"Vzz_1e21_V_per_m2": 2.81, "asymmetry": 0.03, "isotope": "2H", "quadrupole_coupling_size_MHz": 0.194, "highest_NQR_line_MHz": 0.147}, "H4": {"Vzz_1e21_V_per_m2": 2.77, "asymmetry": 0.03, "isotope": "2H", "quadrupole_coupling_size_MHz": 0.191, "highest_NQR_line_MHz": 0.145}, "H5": {"Vzz_1e21_V_per_m2": 2.9, "asymmetry": 0.09, "isotope": "2H", "quadrupole_coupling_size_MHz": 0.2, "highest_NQR_line_MHz": 0.155}, "H6": {"Vzz_1e21_V_per_m2": 2.82, "asymmetry": 0.02, "isotope": "2H", "quadrupole_coupling_size_MHz": 0.195, "highest_NQR_line_MHz": 0.147}, "H7": {"Vzz_1e21_V_per_m2": 2.68, "asymmetry": 0.08, "isotope": "2H", "quadrupole_coupling_size_MHz": 0.185, "highest_NQR_line_MHz": 0.143}, "H8": {"Vzz_1e21_V_per_m2": 2.83, "asymmetry": 0.06, "isotope": "2H", "quadrupole_coupling_size_MHz": 0.196, "highest_NQR_line_MHz": 0.15}, "H9": {"Vzz_1e21_V_per_m2": 2.67, "asymmetry": 0.04, "isotope": "2H", "quadrupole_coupling_size_MHz": 0.185, "highest_NQR_line_MHz": 0.14}, "H10": {"Vzz_1e21_V_per_m2": 2.85, "asymmetry": 0.07, "isotope": "2H", "quadrupole_coupling_size_MHz": 0.197, "highest_NQR_line_MHz": 0.151}, "H11": {"Vzz_1e21_V_per_m2": 2.87, "asymmetry": 0.06, "isotope": "2H", "quadrupole_coupling_size_MHz": 0.198, "highest_NQR_line_MHz": 0.152}, "H12": {"Vzz_1e21_V_per_m2": 2.85, "asymmetry": 0.06, "isotope": "2H", "quadrupole_coupling_size_MHz": 0.197, "highest_NQR_line_MHz": 0.151}, "H13": {"Vzz_1e21_V_per_m2": 2.83, "asymmetry": 0.07, "isotope": "2H", "quadrupole_coupling_size_MHz": 0.196, "highest_NQR_line_MHz": 0.15}, "H14": {"Vzz_1e21_V_per_m2": 3.88, "asymmetry": 0.16, "isotope": "2H", "quadrupole_coupling_size_MHz": 0.268, "highest_NQR_line_MHz": 0.212}, "H15": {"Vzz_1e21_V_per_m2": 3.51, "asymmetry": 0.2, "isotope": "2H", "quadrupole_coupling_size_MHz": 0.243, "highest_NQR_line_MHz": 0.194}, "H16": {"Vzz_1e21_V_per_m2": 2.57, "asymmetry": 0.05, "isotope": "2H", "quadrupole_coupling_size_MHz": 0.178, "highest_NQR_line_MHz": 0.135}, "H17": {"Vzz_1e21_V_per_m2": 2.83, "asymmetry": 0.08, "isotope": "2H", "quadrupole_coupling_size_MHz": 0.196, "highest_NQR_line_MHz": 0.151}, "O1": {"Vzz_1e21_V_per_m2": 15.0, "asymmetry": 0.36, "isotope": "17O", "quadrupole_coupling_size_MHz": 9.29, "highest_NQR_line_MHz": 2.72}, "O2": {"Vzz_1e21_V_per_m2": -13.7, "asymmetry": 0.08, "isotope": "17O", "quadrupole_coupling_size_MHz": 8.47, "highest_NQR_line_MHz": 2.54}, "O3": {"Vzz_1e21_V_per_m2": -17.2, "asymmetry": 0.95, "isotope": "17O", "quadrupole_coupling_size_MHz": 10.6, "highest_NQR_line_MHz": 2.84}, "N": {"Vzz_1e21_V_per_m2": -10.2, "asymmetry": 0.24, "isotope": "14N", "quadrupole_coupling_size_MHz": 5.02, "highest_NQR_line_MHz": 4.07}, "Br": {"Vzz_1e21_V_per_m2": 73.8, "asymmetry": 0.08, "isotope": "79Br", "quadrupole_coupling_size_MHz": 551, "highest_NQR_line_MHz": 276}, "Cl": {"Vzz_1e21_V_per_m2": 34.3, "asymmetry": 0.05, "Vzz_axis": "towards a neighbouring C", "isotope": "35Cl", "quadrupole_coupling_size_MHz": 67.8, "highest_NQR_line_MHz": 33.9}}}, "structure": {"cell": {"a": 8.66, "b": 9.673, "c": 10.779, "alpha": 83.92, "beta": 76.06, "gamma": 65.79}, "sites": [["C", "2i", -0.0174, 0.3246, 0.4838], ["C", "2i", 0.0393, 0.7329, 1.0006], ["C", "2i", 0.0455, 0.7961, 0.4248], ["C", "2i", 0.1116, 0.5937, 0.0593], ["C", "2i", 0.1261, 0.7637, 0.8818], ["C", "2i", 0.2713, 0.4859, 1.0016], ["C", "2i", 0.2847, 0.6547, 0.8198], ["C", "2i", 0.3272, 0.7572, 0.4429], ["C", "2i", 0.3188, 0.1213, 0.1975], ["C", "2i", 0.3571, 0.5168, 0.8832], ["C", "2i", 0.3554, 0.8255, 0.65], ["C", "2i", 0.3567, 0.0491, 0.7493], ["C", "2i", 0.3972, 0.1878, 0.2562], ["C", "2i", 0.4049, 0.9686, 0.1663], ["C", "2i", 0.4315, 0.812, 0.5049], ["C", "2i", 0.4328, 0.118, 0.8083], ["C", "2i", 0.4402, 0.8966, 0.7162], ["H", "2i", 0.0732, 0.1022, 0.5698], ["H", "2i", 0.0843, 0.182, 0.9538], ["H", "2i", 0.0138, 0.2874, 0.3854], ["H", "2i", 0.092, 0.3438, 0.4996], ["H", "2i", 0.0669, 0.8734, 0.8381], ["H", "2i", 0.132, 0.5692, 0.5027], ["H", "2i", 0.0995, 0.7569, 0.3264], ["H", "2i", 0.1929, 0.1878, 0.1756], ["H", "2i", 0.2186, 0.9011, 0.6612], ["H", "2i", 0.2304, 0.1172, 0.7283], ["H", "2i", 0.3301, 0.3787, 0.0488], ["H", "2i", 0.3301, 0.3069, 0.2808], ["H", "2i", 0.3662, 0.2368, 0.8335], ["H", "2i", 0.3892, 0.3691, 0.5749], ["H", "2i", 0.4851, 0.5922, 0.6658], ["H", "2i", 0.4202, 0.9245, 0.4659], ["H", "2i", 0.4826, 0.4334, 0.8387], ["O", "2i", 0.162, 0.8501, 0.4627], ["O", "2i", 0.3929, 0.6394, 0.3837], ["O", "2i", 0.394, 0.2917, 0.5214], ["N", "2i", 0.3679, 0.6765, 0.6972], ["Br", "2i", 0.2974, 0.8777, 0.0855], ["Cl", "2i", 0.0027, 0.5536, 0.208]], "relaxed_in": "r²SCAN+rVV10", "starting_structure": "a measured one from the Crystallography Open Database"}, "ground_state": {"method": "r²SCAN+rVV10", "program": "dft", "energy_above_hull_meV_per_atom": 232, "magnetic_order": "none"}, "notes_on_the_results": {"notes": ["By Löwdin's projections, Cl's p orbital along the axis of Vzz holds 1.29 electrons, and the two across it 1.94 each on average. These counts move charge from anions to cations, so they compare only between sites with like neighbours, and to about 0.03 electron. In our tests such counts followed large changes of a gradient, but not always those of about 10%.", "Where the asymmetry is near 1, Vzz's sign and axis say little.", "The remaining notes are on the crystal's structure and ground state.", "Its volume ends 7% smaller than in the measured structure from which it began. The calculation leaves out thermal and zero-point expansion."]}, "run_times": {"this_property": ["r²SCAN+rVV10 single point with electric field gradients (80 atoms, 60 k-points): 57 s on 16 vCPUs (Intel Xeon).", "r²SCAN+rVV10 single point (80 atoms, 60 k-points): 76 s on 16 vCPUs (Intel Xeon).", "Together these used 35 vCPU-minutes."]}}